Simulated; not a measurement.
{"formula": "Ag2CdSiTe3Se", "space_group": "Cm", "property": "dielectric response", "method": {"name": "r²SCAN perturbation theory for the field, and r²SCAN+rVV10 finite displacements for the vibrations, at 0 K", "program": "dft"}, "notes": ["In our tests on crystals that have gaps under 1.5 eV and no Pb or Bi, the electronic permittivity was up to 40% off.", "The indices and the reflectance, at normal incidence, hold well below the gap and above the vibrations, and the polarisability is by Clausius and Mossotti's relation. A single permittivity is a mean over directions, and the single index and the reflectance follow from the mean electronic permittivity. The principal indices are listed lowest first, and the birefringence is their spread.", "Tensors have x along a and y in the plane of a and b, and a Born tensor is that of the atom at its site's listed position, with a row for each direction of the field. An element's sites are numbered in the structure's order.", "The listed frequencies are harmonic, at Γ and transverse, with each degenerate set given once. Stability away from Γ wasn't calculated.", "The static permittivity is for a cell that keeps its shape, so it leaves out any part from a piezoelectric strain.", "The values leave out spin–orbit coupling.", "The remaining notes are on the crystal's structure and ground state.", "r²SCAN+rVV10 puts Cu's and Ag's filled d levels too high, so such a compound's gap is typically 0.6 to 1.1 eV too narrow, and can close.", "With spin–orbit coupling a gap in r²SCAN+rVV10 is usually too narrow, so it needn't be nearer the real one than the gap without."], "caution": "Some of these results are doubtful; see the notes after them.", "structure": {"cell": {"a": 8.649, "b": 8.768, "c": 7.509, "beta": 124.24}, "sites": [["Ag", "4b", 0, 0.2339, 0], ["Cd", "2a", 0.508, 0, 0.4807], ["Si", "2a", 0.0165, 0, 0.4788], ["Te", "2a", 0.6615, 0, 0.2288], ["Te", "4b", 0.1205, 0.2275, 0.7269], ["Se", "2a", 0.1258, 0, 0.262]], "relaxed_in": "r²SCAN+rVV10", "starting_structure": "a calculated one from the Open Quantum Materials Database"}, "values": {"static_permittivity": 11.4, "electronic_permittivity": 8.81, "ionic_permittivity": 2.63, "refractive_index": 2.97, "principal_refractive_indices": [2.902, 2.988, 3.013], "birefringence": 0.111, "reflectance_below_the_gap": 0.246, "electronic_polarisability_Å3_per_formula_unit": 40.6, "static_permittivity_tensor": [[11.8, 0, 0.2], [0, 11.9, 0], [0.2, 0, 10.6]], "electronic_permittivity_tensor": [[8.51, 0, 0.22], [0, 8.93, 0], [0.22, 0, 9.0]], "born_charges_e": [{"site": "Ag", "mean": 1.13, "tensor": [[1.05, -0.1, -0.04], [0.11, 1.13, -0.08], [0.11, -0.02, 1.2]]}, {"site": "Cd", "mean": 2.41, "tensor": [[2.81, 0, -0.04], [0, 2.78, 0], [-0.06, 0, 1.63]]}, {"site": "Si", "mean": 2.49, "tensor": [[2.57, 0, -0.01], [0, 2.48, 0], [-0.09, 0, 2.42]]}, {"site": "Te1", "mean": -1.63, "tensor": [[-2.41, 0, -0.22], [0, -1.03, 0], [-0.29, 0, -1.45]]}, {"site": "Te2", "mean": -1.65, "tensor": [[-0.94, -0.12, -0.11], [-0.07, -2.5, -0.25], [-0.09, -0.26, -1.52]]}, {"site": "Se", "mean": -2.22, "tensor": [[-3.2, 0, 0.59], [0, -1.5, 0], [0.41, 0, -1.98]]}], "infrared_active_frequencies_cm-1": [25, 26, 36, 59, 59, 61, 111, 116, 116, 128, 130, 140, 143, 147, 148, 163, 169, 172, 332, 334, 380], "permittivity_that_each_adds": [0.04, 0.04, 0.06, 0.05, 0.12, 0.06, 0.23, 0.61, 0.35, 0.0, 0.01, 0.03, 0.23, 0.03, 0.07, 0.13, 0.01, 0.03, 0.18, 0.19, 0.16], "other_optical_frequencies_cm-1": [], "highest_polar_longitudinal_frequency_cm-1": 390}, "ground_state": {"method": "r²SCAN+rVV10", "program": "dft", "energy_above_hull_meV_per_atom": 41, "magnetic_order": "none"}, "notes_on_the_results": {"notes": ["The least direct gap is only 0.69 eV in r²SCAN, whose gaps are usually too narrow, so the electronic permittivity and the figures that follow from it may be too large. In our tests r²SCAN's ε∞ was 7% above measurement in GaAs, but 29% in Cu₂O, whose band edge has d states.", "Of the 2.63 that the ions add to the mean permittivity, 0.61 comes from the vibration at 116 cm⁻¹ (kinetic energy 32% Ag, 31% Cd and 29% Te), 0.35 from that at 116 cm⁻¹ (37% Ag, 35% Te and 25% Cd) and 0.23 from that at 143 cm⁻¹ (58% Te and 33% Cd). The lowest vibration that adds 0.1 or more is at 59 cm⁻¹ (60% Ag and 22% Te), and adds 0.12. The polar vibrations' mean frequency, weighted by what each adds and taken over inverse squares, is 106 cm⁻¹. That leaves out those under 36 cm⁻¹, which together add only 0.08.", "The lowest optical vibration's kinetic energy is 37% Te, 36% Ag and 24% Cd, and the highest one's 85% Si and 12% Se."], "on_the_method": {"known_error": "In our tests against measurements, in r²SCAN, electronic permittivities over 5, in transition metals' compounds, were typically 16% too high (12 crystals), and static ones under 20 in those compounds were 13% off (10, mostly measured at room temperature)."}}, "run_times": {"this_property": ["r²SCAN+rVV10 finite-difference Γ-point phonons with their ground state (8 atoms, 180 k-points): 3.7 min on 16 vCPUs (AMD EPYC).", "r²SCAN DFPT permittivity and Born charges with their ground state (8 atoms, 180 k-points, further k-points of its own for the field's response): 2.1 min on 16 vCPUs (AMD EPYC).", "Together these used 94 vCPU-minutes."]}}